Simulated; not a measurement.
{"step": "SiCl2I* → SiClI* + Cl*", "face": "CoSi₂(110)", "about": "Part of a network of reactions for the thermal atomic layer deposition of CoSi2 on itself. The slab was cut from the crystal at rev-vdW-DF2's lattice (a = 5.349 Å), and is 7.6 Å thick, with its lowest 60% of atoms held and Co and Si outermost. In rev-vdW-DF2 its surface energy is 16% above that of the lowest face that was tried, (111), at chemical potentials midway between those of the film's equilibria with its two neighbouring solids. In rev-vdW-DF2's tests of this slab with Cl, CO and an adatom, a finer k-mesh than the energies' moved an energy of adsorption by up to 0.03 eV (1.8%), a wider cell (where the site was the same) by 0.02 eV (1.3%), and more held layers by 0.03 eV (1.8%), where the percentages are of those energies' mean size.", "method": "Plane-wave PAW DFT in our DFT code. rev-vdW-DF2 made the structures and vibrations, from starts that learned potentials proposed, and r²SCAN+rVV10, optB88-vdW and RPBE are single points on those structures. optB88-vdW is close kin to rev-vdW-DF2, so their agreement shows little, and RPBE has no dispersion, so it binds large fragments too weakly. A star marks what is adsorbed. Each fragment is alone in its cell on a clean face, where a film that grows is crowded and rough. Energies are electronic, with no zero-point energy unless they say so. The slab is Co30Si60, with its lowest 54 atoms held, in a cell of 1.21 nm² by 25 Å, with a dipole correction. Its k-mesh is 2×2 shifted for structures and 3×3 shifted for energies, which are extrapolated from a Gaussian smearing of 0.2 eV. Each energy had a search for lower electronic states. rev-vdW-DF2's also tested for a magnet, and the other methods have spin only where it found one. Wavenumbers are with the slab held still, so by the reduced mass the stretch of a bond to one of its atoms is too low, by up to about half where that atom is much the lighter. Reactants and products are each at their lowest found, and apart, from runs that aren't among those timed here. Atoms count as bonded within 1.22 times the sum of their covalent radii plus 0.1 Å, and hollows of different stacking aren't told apart.", "search": "The learned potential PET-MAD began 18 scans and 40 guesses with the bonds half made, and refined the lowest, which it also tried at 24 other places. Another learned potential climbed from 32 copies of the lowest tops. DFT tried 4 of the lowest paths, and a lower one may exist. Moves between sites and conformers are taken to be faster than the step. One calculator jumped between all these structures, which is the likely cause of any warning on its trajectory's energy.", "known_errors": ["Against 15 barriers of small molecules on Ru, Rh, Ir and NiAl, derived from measurements (three are those of functionals that match molecular beams, one of them RPBE), the mean absolute error was 0.41 eV (46% of the mean size) in rev-vdW-DF2, 0.50 (55%) in r²SCAN+rVV10, 0.35 (39%) in optB88-vdW and 0.16 (18%) in RPBE. On average rev-vdW-DF2 put the 7 from the gas 0.56 eV (77%) too low, the 5 splittings on the surface 0.29 eV (31%) too low and the 3 recombinations 0.28 eV (22%) too high. In rev-vdW-DF2, 29 differences between them of over 0.2 eV (0.87 on average) were 58% off, and 86% had the right sign. So rev-vdW-DF2 missed our pass mark (0.2 eV and 25%, with differences under 50% off and 85% right in sign). RPBE met it. Trends between faces are barely tested. No measured case had a halogen, a precursor or a large ligand, or was on Mo or a silicide.", "A random 162 steps were searched again on PET-MAD alone, about three times as hard and from another seed. In rev-vdW-DF2 its top was over 0.1 eV lower (about 14% of a typical barrier) in 24, and that much higher in 11. Only 10 of the lower ones were converged saddles that lead to the products, and those were at most 0.5 eV lower.", "As a test of the program alone, VASP made r²SCAN+rVV10 single points on the same structures for 1099 steps of smaller fragments without spin. Its barriers differed from our DFT code's by a mean 0.004 eV (0.6% of their mean size), and by at most 0.03."], "outcome": "The top is a saddle that was converged on DFT's forces, with a negative curvature along its mode. DFT relaxations from its two sides gave the structures before and after it. Those could stop at 0.05 eV/Å, so either may be a shelf and no true minimum.", "top_above_the_reactants_eV": {"rev-vdW-DF2": 0.39, "r²SCAN+rVV10": 0.5, "optB88-vdW": 0.39, "RPBE": 0.5, "range": "0.11 eV, 25% of their mean size (0.11 eV without RPBE)"}, "reaction_energy_eV": {"rev-vdW-DF2": 0.13, "r²SCAN+rVV10": 0.05, "optB88-vdW": 0.17, "RPBE": 0.21, "range": "0.16 eV, 114% of their mean size (0.12 eV without RPBE)", "signs": "agree"}, "rates": {"about": "By transition-state theory, at kT/h over the highest in free energy of the top and the two sides, with no tunnelling, diffusion or count of equivalent paths. Where two fragments meet, a constant is per site, and is to be multiplied by both coverages. The adsorbate's atoms vibrate harmonically on a rigid slab, with imaginary modes and those under 50 cm⁻¹ raised to that, which understates the entropy of what is loosely bound.", "°C": [200, 300, 400], "forward": {"rev-vdW-DF2_zero_point_change_to_the_top_eV": -0.02, "rev-vdW-DF2_prefactor_over_the_top_at_300_°C_per_s": "4.9e+12", "log10_rate_constant_per_s": {"rev-vdW-DF2": [8.8, 9.5, 10.0], "r²SCAN+rVV10": [7.5, 8.5, 9.1], "optB88-vdW": [8.7, 9.4, 9.9], "RPBE": [7.5, 8.5, 9.1], "range": [1.3, 1.0, 0.9], "range_without_RPBE": [1.3, 1.0, 0.9]}}, "backward": {"rev-vdW-DF2_zero_point_change_to_the_top_eV": -0.01, "rev-vdW-DF2_prefactor_over_the_top_at_300_°C_per_s": "4.4e+12", "log10_rate_constant_per_s": {"rev-vdW-DF2": [10.1, 10.5, 10.9], "r²SCAN+rVV10": [7.9, 8.8, 9.4], "optB88-vdW": [10.4, 10.8, 11.1], "RPBE": [9.7, 10.2, 10.6], "range": [2.5, 2.0, 1.7], "range_without_RPBE": [2.5, 2.0, 1.7]}}}, "in_rev-vdW-DF2": {"apart": {"SiCl2I*": "Si to 1 Co; I to 1 Co", "Cl*": "Cl to 1 Co and 1 Si", "SiClI*": "Si to 1 Co and 1 Si; I to 1 Co"}, "along_the_path": {"before": {"eV_against_the_top_on_the_structures_mesh": -0.36, "parting_Cl1–Si2_Å": 2.1, "bonded": "Si to 1 Co; I to 1 Co"}, "top": {"eV_against_the_top_on_the_structures_mesh": 0.0, "parting_Cl1–Si2_Å": 2.63, "bonded": "Cl to 1 Si; Si to 1 Co and 1 Si; I to 1 Co"}, "after": {"eV_against_the_top_on_the_structures_mesh": -0.24, "parting_Cl1–Si2_Å": 4.21, "bonded": "Cl to 1 Si; Si to 1 Co and 1 Si; I to 1 Co"}}, "at_the_top": {"bonds_to_the_slab_Å": {"Cl1–Si(s)": [2.35], "Si2–Co(s)": [2.17], "Si2–Si(s)": [2.72], "I4–Co(s)": [2.65]}, "own_bonds_Å": {"Cl1–Si2": 2.63, "Si2–Cl3": 2.07, "Si2–I4": 2.67}, "bader_charge_e": -0.36, "bader_charges_e": {"Cl1": -0.64, "Si2": 1.25, "Cl3": -0.71, "I4": -0.25}, "work_function_eV": {"clean": 5.09, "with_it": 5.04}, "d_band_centre_of_the_bonded_atoms_when_clean_eV": -1.17, "largest_move_of_a_slab_atom_Å": 0.28, "wavenumbers_cm-1": "106i 37 51 63 85 96 103 132 164 211 283 534", "structure_Å": "Cl1 0.00 0.00 2.07; Si2 2.62 0.10 2.09; Cl3 2.77 -0.85 3.92; I4 2.36 2.68 2.69; Si(s) -1.06 0.05 -0.03; Co(s) 3.41 -0.31 0.10; Si(s) 1.68 1.08 -0.27; Co(s) 2.20 3.21 0.10"}}, "run_times": ["a search for a fragment's poses with the learned potential PET-MAD (94 atoms): 495 s on 16 vCPUs (AMD EPYC).", "a search for a step's saddles with the learned potential PET-MAD (94 atoms): 1,770 s on 16 vCPUs (Intel Xeon).", "rev-vdW-DF2 search for a saddle and its ends in our DFT code, with the learned potential PET-MAD choosing the steps, 2 runs (94 atoms): 362 to 880 s each on 16 vCPUs (AMD EPYC).", "rev-vdW-DF2 relaxation of a slab in our DFT code (90 atoms): 25 s on 16 vCPUs (AMD EPYC).", "rev-vdW-DF2 single point on a slab in our DFT code, with a search for lower electronic states, 3 runs (90 to 94 atoms): 59 to 819 s each on 16 vCPUs (AMD EPYC, Intel Xeon).", "r²SCAN+rVV10 single point on a slab in our DFT code, with a search for lower electronic states, 2 runs (90 to 94 atoms): 132 to 240 s each on 16 vCPUs (AMD EPYC, Intel Xeon).", "optB88-vdW single point on a slab in our DFT code, with a search for lower electronic states, 2 runs (90 to 94 atoms): 105 to 154 s each on 16 vCPUs (Intel Xeon).", "RPBE single point on a slab in our DFT code, with a search for lower electronic states, 2 runs (90 to 94 atoms): 38 to 49 s each on 16 vCPUs (AMD EPYC).", "searches for saddles and their ends with a learned potential, and not DFT (94 atoms): 17 s on one shared H100.", "rev-vdW-DF2 force constants of an adsorbate by finite differences in our DFT code (94 atoms): 371 s on 16 vCPUs (AMD EPYC)."]}